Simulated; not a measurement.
{"formula": "DyOF", "space_group": "R-3m", "property": "point defect", "of": {"defect": "F vacancy"}, "method": {"name": "r²SCAN supercell at one k-point, searched from several starting structures in PBEsol, relaxed in VASP, given its energies by single points in our DFT code, corrected for its size, and set against HSE06's band edges", "program": "VASP 6.6.1 for the supercells' structures, with our DFT code for their energies, our DFT code for the band edges and the permittivity, and pydefect 0.10.1 for the correction", "known_error": "Seven anion vacancies' levels were 0.6 eV from measured ones on average; formation energies were 0.5 eV off for Schottky and Frenkel pairs, nearly all in halides, and a like calculation of neutral oxygen vacancies was 0.8 eV off. All those tests but the oxygen vacancies' had VASP's energies for the supercells, and not our DFT code's. The cells weren't relaxed again in our DFT code, which would usually change the energies only slightly. A capture's relaxation and emission peak are more sensitive to that."}, "notes": ["Charges from +1 to −3 were calculated, in a supercell of 66 atoms whose images lie 10.0 Å apart. There, at one mean-value k-point, away from Γ, VASP relaxed ten defect structures with PBEsol, and then, with r²SCAN, the best at each charge that the defect held. A relaxation stops, often at its first step in the second functional, once it is predicted to gain under 4 meV more in the first or 8 meV in the second, and that gain is counted. One that runs out of steps may have up to 50 meV left. The size correction (after Kumagai and Oba) uses a static permittivity of 11.8 to 12.5 by axis.", "Aligned by the mean electrostatic potential, HSE06's valence-band top lies 0.73 eV below r²SCAN's, and its conduction-band bottom 0.37 eV above r²SCAN's, whose gap is 5.56 eV with the supercell's settings. The 4f electrons of Dy are held in the core, so any band edge, level or trapping that they would bring is left out. Unless it is said below, a deep level stays put while those edges move, so its depth changes by that edge's shift.", "The remaining notes are on the crystal's structure and ground state.", "Dy is calculated as trivalent, with its 4f electrons held in the core, so their moment and levels are left out. Its PAW file is pslibrary's, regenerated with an added f projector that was set by agreement with VASP.", "The gap in r²SCAN is usually too narrow, but the 4f levels that are left out, above all Pr's and Tb's, can really lie inside a wide gap, and make the real one narrower still."], "caution": "Some of these results are doubtful; see the notes after them.", "structure": {"cell": {"a": 3.789, "c": 18.845}, "sites": [["Dy", "6c", 0, 0, 0.2417], ["O", "6c", 0, 0, 0.1213], ["F", "6c", 0, 0, 0.3696]], "relaxed_in": "r²SCAN", "starting_structure": "a calculated one from the Materials Project"}, "values": {"host_band_gap_eV": 6.66, "stable_charges": [1, 0, -1], "further_charges_may_be_stable": true, "transition_levels": [{"charges": "+1/0", "above_valence_band_eV": 5.1, "below_conduction_band_eV": 1.56}, {"charges": "0/-1", "above_valence_band_eV": 5.66, "below_conduction_band_eV": 1.0}], "formation_energy_with_fermi_level_at_valence_band_top_eV": {"+1": -4.49, "0": 0.61, "-1": 6.27}, "formation_energy_with_fermi_level_in_mid_gap_eV": -1.16, "growth_for_these_energies": {"favours_the_defect": "most", "chemical_potentials_from_elements_at_0_K_eV": {"F": -6.26}, "in_equilibrium_with": ["elemental Dy", "solid Dy₂O₃ from the Materials Project"]}, "opposite_growth": {"chemical_potentials_from_elements_at_0_K_eV": {"F": -3.29}, "in_equilibrium_with": ["O₂ gas at 1000 K and 1 bar", "solid Dy₃O₂F₅ (structure by analogy)"], "adds_to_formation_energy_eV": 2.97}, "unpaired_electrons": {"+1": 0, "0": 1, "-1": 0}, "capture_of_a_carrier": {"charge_before": 0, "captures": "hole", "zero_phonon_line_eV": 5.1, "relaxation_energy_eV": null, "mean_phonon_energy_meV": null, "huang_rhys_factor": null, "classical_barrier_to_nonradiative_capture_eV": null, "emission_peak_if_radiative_eV": null, "emission_width_at_300_K_eV": null}}, "ground_state": {"method": "r²SCAN", "program": "our DFT code", "energy_above_hull_meV_per_atom": 0, "magnetic_order_without_4f_moments": "none"}, "notes_on_the_results": {"notes": ["The formation energies and levels are from single points in our DFT code with r²SCAN, at the same k-point, on the structures that VASP relaxed: the perfect cell's and the defect's at charges of +1, 0, −1, −2 and −3. The elements' energies are our DFT code's too, as the chemical potentials are. The structures, the spins, the orbitals that decide which states count and the relaxation that follows a capture are VASP's. So are r²SCAN's own gap and band edges above, and the energy by which the perfect crystal traps a carrier, which therefore compares only roughly with the energies here. Our DFT code holds the 4f electrons of Dy in the core too, with an f projector that was set by agreement with VASP.", "At a charge of +1, its 4 nearest Dy (at first 2.42 Å away) move about 0.1 Å outwards, its 3 nearest F (at first 2.58 Å away) move about 0.3 Å inwards, and its 3 nearest O (at first 2.71 Å away) move about 0.1 Å inwards. At a charge of 0, with one unpaired electron and 72% of the atoms' spin on four Dy, its 4 nearest Dy (at first 2.42 Å away) move by under 0.05 Å on average, its 3 nearest F (at first 2.58 Å away) move about 0.05 Å inwards, and its 3 nearest O (at first 2.71 Å away) move by under 0.05 Å on average. At a charge of −1, its 4 nearest Dy (at first 2.42 Å away) move about 0.1 Å inwards, its 3 nearest F (at first 2.58 Å away) move about 0.05 Å outwards, and its 3 nearest O (at first 2.71 Å away) move about 0.05 Å outwards. At a charge of −2, with one unpaired electron and 65% of the atoms' spin on six Dy, its 4 nearest Dy (at first 2.42 Å away) move about 0.15 Å inwards, its 3 nearest F (at first 2.58 Å away) move about 0.05 Å outwards, and its 3 nearest O (at first 2.71 Å away) move about 0.1 Å outwards. At a charge of −3, its 4 nearest Dy (at first 2.42 Å away) move about 0.2 Å inwards, its 3 nearest F (at first 2.58 Å away) move about 0.05 Å outwards, and its 3 nearest O (at first 2.71 Å away) move about 0.1 Å outwards.", "At a charge of 0 the defect can capture a hole from the valence-band top, which frees 5.10 eV. The energy that the atoms then give to phonons is too sensitive to the small forces that were left on the initial structure, so it isn't given, and nor is what follows from it. Any error in HSE06's gap passes into these energies. The hole is taken from its band's edge, though by this method it first traps itself in this crystal, by 0.93 eV, which would lower the zero-phonon line by as much.", "At a charge of −2 or −3 the defect has more electrons than its kind usually holds. The extra electrons may be trapped on the host's atoms beside it, and no run shows whether they would be lower if trapped far away.", "A charge more negative than −1 would be unusual for this defect, and isn't counted. With the Fermi level at the valence-band top, O on F's site and a distant vacancy of O together cost 1.5 eV less by VASP, so there this vacancy may turn into such a pair. Whether a charge more negative than −1 is stable isn't known, since that turns on an energy that this method can't give.", "These numbers aren't settled, and are only for information. With the Fermi level at the valence-band top, the formation energy came out at 12.54 eV at a charge of −2 and 18.96 eV at −3. Counted from the valence-band top, the runs put the level (−1/−2) at 6.26 eV and the level (−2/−3) at 6.43 eV.", "F₂ and O₂ are taken as no richer than at 1000 K and 1 bar, and all else is at 0 K. With the Fermi level less than 4.49 eV above the valence-band top, or less than 0.39 eV below the conduction-band bottom, its energy is below zero, so it would form until it had pushed the Fermi level back.", "HSE06 often makes so wide a gap too narrow, by a few tenths of an eV or, in the widest, by over 2 eV, so levels may lie further from one edge or both than is given, and one just inside the true gap may be missed. The edges' error also passes into the formation energies of charged states, and of those with a shallow or localised carrier."]}, "run_times": {"this_property": ["Our DFT code, r²SCAN single point (6 atoms, 108 k-points): 5 s on 4 vCPUs (Intel Xeon).", "Our DFT code, HSE06 single point with band energies (6 atoms, 64 k-points, bands at 2 k-points): 18 s on 16 vCPUs (AMD EPYC).", "Our DFT code, r²SCAN single point with band energies (6 atoms, 256 k-points, bands at 4 k-points): 9 s on 4 vCPUs (AMD EPYC).", "Our DFT code, r²SCAN DFPT Γ-point phonons, permittivity and Born charges with their ground state (6 atoms, 108 k-points): 36 s on 4 vCPUs (AMD EPYC 9R45).", "pydefect, finite-size charge corrections, 13 runs: 2 to 3 s each on 4 vCPUs (AMD EPYC), summing to 28 s.", "Our DFT code, r²SCAN single point, 6 runs (1 k-point): from 10 s (66 atoms) to 18 s (65 atoms, spin-polarised) on 16 vCPUs (Intel Xeon), summing to 80 s.", "Its runs, timed or not, include those on the perfect crystal, and any on an element, but not those behind its hull of competing phases."]}}